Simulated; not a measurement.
{"property": "capture of carriers at a defect's level", "host": "silicon", "formula": "Si", "space_group": "Fd-3m", "defect": "Pt on a site of Si next to S on a site of Si", "symbol": "Pt_Si–S_Si", "level": "(+2/+1)", "series": ["Capture at the levels of Pt_Si–S_Si in silicon", "Capture at the (+2/+1) level of Pt_Si in silicon, alone and with a neighbouring defect", "Capture at the (+2/+1) level of S_Si in silicon, alone and with a neighbouring defect"], "method": "Every value is calculated by DFT, and not measured, in our plane-wave PAW DFT code. Each is under its method's name: the screened hybrid HSE06; DD-r²SCAN, which is r²SCAN with a share of 1/ε∞ = 0.089 of unscreened exact exchange; the middle-range hybrid HISS; or plain r²SCAN, whose gap is too narrow. The cell has 216 sites, on r²SCAN's lattice, with a shifted 2×2×2 k-mesh and smooth cutoffs centred on 330 eV (HSE06 and HISS) and 570 eV (DD-r²SCAN and r²SCAN). Each charge's start came from a search of many sites, shapes and spins in r²SCAN and HSE06, on an earlier build. HSE06 relaxed those starts. To find two states that a downhill path joins, one charge's structure is then given the other charge and relaxed. Each method relaxed both states at those spins, and followed each along the line through the minima, with closed shells kept unpolarised. Lower electronic states were searched for at both minima's structures, and not at the other points. The points take a looser SCF tolerance than the default, which moved a test's energy by under 0.2 meV. Where the carrier leaves its orbital on the defect, the difference of the two curves is extended as a straight line. Levels have Kumagai and Oba's correction (Phys. Rev. B 89, 195205), and count from that method's own band edges. Cross-sections follow Alkauskas, Yan and Van de Walle (Phys. Rev. B 90, 075202), on each method's anharmonic curves. All take HSE06's electron–phonon coupling with the bands within 26 meV of the edge, uncorrected for the cell's charge, and a point charge's Sommerfeld factor at HSE06's harmonic mean mass. That analysis is by our own code. There is no spin–orbit coupling, dispersion term, vibrational entropy or narrowing of the gap by vibrations.", "lab_check": {"result": "This kind missed most of the marks that were set before it was compared with measurements. Only its levels passed. The figures are HSE06's, mostly for Si, Ge and GaN, and no gate oxide or silicon nitride was checked.", "levels": "Passed in HSE06 and DD-r²SCAN, and missed in the other two. 55 of 57 were found, and missed by 0.13 eV on average (10% of the gap), and by up to 0.67. DD-r²SCAN's missed by 0.13, HISS's by 0.18 and r²SCAN's by 0.28. Differences within a host missed by 0.14 eV, which is 90% of their mean size, though those over 0.2 eV had the right sign in 93% of pairs. The only three in oxides (Ga₂O₃ and ZnO) were all about 0.4 eV too shallow (34 to 71% of their depth). HSE06's gaps of GaN and AlN are 8% too narrow, and the other hybrids' 5 to 16% too wide. Oxides' gaps may be further off.", "relaxation_energies": "Missed. 20 were too large by 0.17 eV on average (53% of the measured mean), as an offset and not a factor, and the other hybrids' were larger still. In GaN about 0.07 eV of that comes from how the measured ones are defined. Changes within a host were good to 28%, and those over 0.1 eV had the right sign in 96% of pairs. Ten phonon energies were 37% too low, largely as they leave out the ions beyond the cell.", "light": "Missed. All 16 energies were too low, by 0.45 eV on average (17%; DD-r²SCAN's missed by 12% and HISS's by 11%) and by up to 1.3 in ZnO, though changes over 0.2 eV within a host all had the right sign. Ten widths in GaN were within 11% on average, but their order was unreliable.", "cross_sections": "Missed badly. 30 of 44 got a value. The 16 that release under three times their relaxation energy were off by a median factor of 10, and by up to 10⁵. The other 14 were off by a median factor of about 6,000, and by up to 10¹⁰ or more, nearly all too low, as were all 7 at attractive centres.", "barriers": "Missed. The cross-sections' own had a value for only 11, which missed by 0.02 eV on average, or as much as their size. Of the 16 classical barriers on the curves, 8 were under 0.1 eV, and the rest were 0.12 to 2.3 eV. So a high barrier or a small cross-section here doesn't show that the real capture is slow."}, "known_error": "A random sample, of 69 levels of 25 defects, was repeated in HSE06 in a cell about twice as large, at one k-point. In gaps over 2 eV the levels moved by 0.3% of the gap on average, the relaxation energies by 1.5% of their mean and the barriers by 5% of theirs. In narrower gaps those were 1.3%, 7% and 27%, the last mostly in a few cases. Cross-sections typically moved under twofold, but at worst by over 10⁵ (in Ge). By the later, fuller set of those repeats, about one in nine distances between the minima, and one in seven Huang–Rhys factors, moved by 10% or more. Searching 26 crossings in all coordinates changed their barriers by about 20% of their mean, and lowered 5 by over 0.1 eV. In a small cell, VASP's HSE06 repeated 172 sums of the two relaxation energies to 0.3% of their mean in the wider gaps, and to 0.5% in the narrower. In one more it ended in another electronic state, and was 55% higher. A barrier that rests on an extended curve is rough. Searching 61 defects again, with three times the random moves, found a lower state at 7 of their 183 stable charges (4%).", "definitions": "Q is the mass-weighted distance along the straight line from the higher charge's minimum (x = 0) to the lower's (x = 1). A charge's relaxation energy is its energy at the other's structure above its own minimum. Its phonon energy is from the cell's curvature along Q about that minimum, and its Huang–Rhys factor counts the phonons in its relaxation. A barrier on the curves is the least classical energy at which the two states meet, with the carrier at its band's edge. Tunnelling or a crossing off the line can make a real activation energy far lower, and a repulsive centre's field adds to it. Marcus's is (released − λ)²/4λ, for the mean relaxation energy λ, where the two are within twofold. A capture is inverted if it releases more than the final charge's relaxation energy. Light's energies are vertical ones, between the level and that band's edge. They're given where they lie in the gap and both charges keep the carrier on the defect, and don't show that it glows. A width is at half height, for a Gaussian. It takes one vibration along the line for all those in the cell, and so is narrower than they would give wherever soft and stiff ones both take part. A cross-section is for direct capture by many phonons alone, into one final structure, and is the coefficient over √(3kT/m), with the density-of-states mass. It leaves out capture through excited or hydrogen-like states, other vibrations, Auger capture and light, so a real one can be far larger. The carrier is taken to be in its band, though many oxides trap holes by themselves. A host's atom between the sites, with an empty site beside it, has sometimes just swung aside by about 1 Å, with its bonds whole. A small v is a vacancy.", "notes_with_values_in_HSE06_unless_they_name_another_method": ["Some of these results are doubtful; see the notes after them."], "band_gap_eV": {"HSE06": 1.14, "DD-r²SCAN": 1.15, "HISS": 1.42, "r²SCAN": 0.77}, "level_above_valence_band_eV": {"HSE06": 0.29, "DD-r²SCAN": 0.26, "HISS": 0.4, "r²SCAN": 0.12}, "distance_between_the_minima_u½Å": {"HSE06": 1.47, "DD-r²SCAN": 1.45, "HISS": 1.52, "r²SCAN": 1.31}, "longest_move_of_an_atom_Å": {"HSE06": 0.1, "DD-r²SCAN": 0.1, "HISS": 0.1, "r²SCAN": 0.09}, "states": [{"charge": 2, "net_spin_μB": 0, "structure_in_HSE06": "One S lies 0.30 Å from a 4-fold site of Si, with 3 Si at 2.35 Å and 1 Pt at 2.46 Å. One Pt lies on a 4-fold site of Si, with 3 Si at 2.35 Å and 1 S at 2.46 Å. Those two atoms are 2.46 Å apart.", "relaxation_energy_eV": {"HSE06": 0.12, "DD-r²SCAN": 0.12, "HISS": 0.14, "r²SCAN": 0.09}, "phonon_energy_meV": {"HSE06": 22, "DD-r²SCAN": 22, "HISS": 23, "r²SCAN": 22}, "Huang_Rhys_factor": {"HSE06": 5.6, "DD-r²SCAN": 5.4, "HISS": 6.3, "r²SCAN": 4.4}}, {"charge": 1, "net_spin_μB": 1, "structure_in_HSE06": "One S lies on a 4-fold site of Si, with 3 Si at 2.33 to 2.34 Å and 1 Pt at 2.45 Å. One Pt lies on a 4-fold site of Si, with 3 Si at 2.33 to 2.35 Å and 1 S at 2.45 Å. Those two atoms are 2.45 Å apart.", "relaxation_energy_eV": {"HSE06": 0.12, "DD-r²SCAN": 0.12, "HISS": 0.14, "r²SCAN": 0.08}, "phonon_energy_meV": {"HSE06": 22, "DD-r²SCAN": 22, "HISS": 22, "r²SCAN": 21}, "Huang_Rhys_factor": {"HSE06": 5.5, "DD-r²SCAN": 5.3, "HISS": 6.1, "r²SCAN": 3.6}}], "electron_capture": {"reaction": "Pt_Si–S_Si(+2) + e⁻ → Pt_Si–S_Si(+1)", "centre": "attractive", "energy_released_eV": {"HSE06": 0.85, "DD-r²SCAN": 0.89, "HISS": 1.02, "r²SCAN": 0.66}, "barrier_rests_on_an_extended_curve_in": "HSE06, DD-r²SCAN and HISS", "barrier_on_the_curves_eV": {"HSE06": 1.17, "DD-r²SCAN": "1.2 to 2.2, by where the extension begins", "HISS": 1.42, "r²SCAN": "not found, as the level stops moving"}, "Marcus's_barrier_eV": {"HSE06": 1.11, "DD-r²SCAN": 1.28, "HISS": 1.4, "r²SCAN": 0.96}, "emitted_light_eV": {"HSE06": 0.73, "DD-r²SCAN": 0.77, "HISS": 0.89, "r²SCAN": 0.58}, "its_width_at_0_K_eV": {"HSE06": 0.12, "HISS": 0.13}, "absorbed_light_that_frees_the_carrier_eV": {"HSE06": 0.98, "DD-r²SCAN": 1.0, "HISS": 1.17, "r²SCAN": 0.75}, "doubts_on_the_cross_section": "In HSE06 the capture releases over three times its relaxation energy, where one vibration gives far too little, and other routes usually take over. An attractive centre often captures much faster through its hydrogen-like states.", "direct_multiphonon_cross_section_at_300_K_cm²": {"HSE06": "under 1e-24", "HISS": "under 1e-24"}, "in_HSE06": {"coupling_eV_per_u½Å": 0.0056, "coupling_taken_at": "Pt_Si–S_Si(+1)", "Sommerfeld_factor_at_300_K": 15.0}}, "hole_capture": {"reaction": "Pt_Si–S_Si(+1) + h⁺ → Pt_Si–S_Si(+2)", "centre": "repulsive", "energy_released_eV": {"HSE06": 0.29, "DD-r²SCAN": 0.26, "HISS": 0.4, "r²SCAN": 0.12}, "barrier_on_the_curves_eV": {"HSE06": 0.06, "DD-r²SCAN": 0.05, "HISS": 0.11, "r²SCAN": 0.0}, "Marcus's_barrier_eV": {"HSE06": 0.06, "DD-r²SCAN": 0.05, "HISS": 0.12, "r²SCAN": 0.0}, "emitted_light_eV": {"HSE06": 0.16, "DD-r²SCAN": 0.14, "HISS": 0.25}, "its_width_at_0_K_eV": {"HSE06": 0.12, "HISS": 0.13}, "absorbed_light_that_frees_the_carrier_eV": {"HSE06": 0.41, "DD-r²SCAN": 0.38, "HISS": 0.53, "r²SCAN": 0.19}, "direct_multiphonon_cross_section_at_300_K_cm²": {"HSE06": 6e-17, "DD-r²SCAN": 7.2e-17, "HISS": 1.6e-17}, "its_range_among_the_hybrids_in_decades": 0.7, "in_HSE06": {"coupling_eV_per_u½Å": 0.028, "coupling_taken_at": "Pt_Si–S_Si(+1)", "Sommerfeld_factor_at_300_K": 0.042, "coefficient_at_300_K_cm³_per_s": 9.3e-10, "cross_section_cm²": {"150 K": 1e-17, "450 K": 1.3e-16}, "its_activation_energy_near_300_K_eV": 0.06}}, "agreement_between_methods": {"the_level_lies": {"in the gap's lower half": "HSE06, DD-r²SCAN, HISS and r²SCAN"}, "the_lower_barrier_on_the_curves_is": {"the hole's": "HSE06 and HISS"}, "the_electron's_capture_is": {"inverted": "HSE06, DD-r²SCAN, HISS and r²SCAN"}, "the_hole's_capture_is": {"inverted": "HSE06, DD-r²SCAN, HISS and r²SCAN"}, "range_of_λ_among_the_hybrids_as_percent_of_its_mean": 19}, "atoms_in_HSE06": {"orbital_that_takes_the_carrier": "By Löwdin's projections at x = 0.5 and one k-point, which can make like atoms differ, it has 26% on Si6 (mostly p), 17% on Pt1 (mostly d) and 12% on Si5 (mostly p), and 12% on the half of the atoms that is furthest from the defect.", "bonds_and_near_distances_that_change_most_Å_from_+2_to_+1": ["Si8–Si5 2.390 → 2.356", "Si6–Si9 2.390 → 2.357", "Si11–Si9 2.389 → 2.362", "Si4–Si7 2.391 → 2.364", "Si6–Si10 2.390 → 2.367", "Si4–Pt1 2.349 → 2.325"], "columns": "atom | place at x = 0, in Å from the defect's middle | move to x = 1, in Å | moments at x = 0 and 1, in μB", "nearest_atoms": ["S1 | 0.71 0.71 -0.71 | -0.01 -0.01 0.01 | 0.00 0.02", "Pt1 | -0.71 -0.71 0.71 | -0.01 -0.02 -0.02 | 0.00 0.26", "Si1 | 1.99 -0.79 -1.99 | -0.02 0.00 0.01 | 0.00 0.00", "Si2 | -0.79 1.99 -1.99 | 0.00 -0.02 0.01 | 0.00 0.01", "Si3 | 1.99 1.99 0.79 | -0.02 -0.02 0.00 | 0.00 0.01", "Si4 | -2.18 0.38 2.18 | 0.08 -0.01 0.02 | 0.00 0.05", "Si5 | 0.38 -2.18 2.18 | 0.01 0.09 0.04 | 0.00 0.07", "Si6 | -2.18 -2.18 -0.38 | -0.01 0.01 -0.07 | 0.00 0.15", "Si7 | -0.82 1.83 3.50 | -0.01 0.01 0.03 | 0.00 0.04", "Si8 | 1.83 -0.82 3.50 | 0.03 -0.01 0.05 | 0.00 0.04", "Si9 | -3.50 -0.82 -1.83 | -0.03 -0.03 -0.04 | 0.00 0.04", "Si10 | -0.82 -3.50 -1.83 | -0.04 -0.01 -0.03 | 0.00 0.03", "Si11 | -4.88 -2.19 -3.23 | -0.03 0.00 -0.03 | 0.00 0.03"]}, "curves_in_HSE06": {"columns": "x | Q in u½Å | the cell's energy in eV above its own minimum, of Pt_Si–S_Si(+2) | of Pt_Si–S_Si(+1). Brackets mark a point that the curve leaves out, as one charge's electrons are changing their state there or before it, and a dash one that wasn't obtained.", "points": ["-4.70 | -6.92 | 2.582 | –", "-3.41 | -5.02 | 1.390 | –", "-2.21 | -3.26 | 0.596 | –", "-1.07 | -1.58 | 0.140 | (0.241)", "0.00 | 0.00 | 0.000 | 0.120", "0.25 | 0.37 | 0.008 | 0.068", "0.50 | 0.74 | 0.031 | 0.030", "0.75 | 1.10 | 0.069 | 0.008", "1.00 | 1.47 | 0.122 | 0.000", "2.07 | 3.05 | 0.515 | 0.141", "3.22 | 4.74 | (1.194) | 0.597", "4.41 | 6.49 | (2.061) | 1.386", "5.73 | 8.43 | – | 2.494"]}, "host_crystal": {"primitive_cell_Å": ["0.0000 2.7221 -2.7221", "-2.7221 -2.7221 0.0000", "0.0000 2.7221 2.7221"], "supercell_matrix": [[-3, -6, -3], [-3, 0, 3], [-3, 0, -3]], "nearest_image_Å": 16.3, "means_over_directions_in_HSE06": {"optical_permittivity": 11.22, "static_permittivity": 11.2}, "masses_of_one_band_and_valley_in_HSE06": {"electron": {"density_of_states": 0.32, "harmonic_mean": 0.26}, "hole": {"density_of_states": 0.57, "harmonic_mean": 0.22}}}, "notes_on_the_results": {"notes_with_values_in_HSE06_unless_they_name_another_method": ["In DD-r²SCAN the range of the electron's barrier includes an extension from a point at which two orbitals seem to mix, which tends to be too high.", "In DD-r²SCAN and r²SCAN the carrier changes its orbital on the defect between the minima. The curves keep to one orbital, so barriers beyond that change are less sure.", "In r²SCAN the level stops moving along the line before it reaches the conduction band. An excited state, which an extended curve may follow, or other motions could still take it there, so this doesn't show that electrons are captured slowly."]}, "run_times": ["HSE06 relaxation and search for lower electronic states in our DFT code, 3 runs (216 atoms): 29 to 51 s each on one H100.", "HSE06 in our DFT code: both charges' relaxations, the points of both curves, and the searches for lower electronic states (216 atoms): 321 s on one H100.", "HSE06 relaxation of the perfect supercell, and band edges in the primitive cell, in our DFT code (216 atoms): 14 s on one H100.", "HSE06 electron–phonon couplings with the band edges in our DFT code (216 atoms): 188 s on one H100.", "DD-r²SCAN in our DFT code: both charges' relaxations, the points of both curves, and the searches for lower electronic states (216 atoms): 1,255 s on one H100.", "DD-r²SCAN relaxation of the perfect supercell, and band edges in the primitive cell, in our DFT code (216 atoms): 26 s on one H200.", "HISS in our DFT code: both charges' relaxations, the points of both curves, and the searches for lower electronic states (216 atoms): 544 s on one H100.", "HISS relaxation of the perfect supercell, and band edges in the primitive cell, in our DFT code (216 atoms): 37 s on one H200.", "r²SCAN in our DFT code: both charges' relaxations, the points of both curves, and the searches for lower electronic states (216 atoms): 5,444 s on 32 vCPUs (AMD EPYC 9755).", "r²SCAN relaxation of the perfect supercell, and band edges in the primitive cell, in our DFT code (216 atoms): 57 s on 32 vCPUs (AMD EPYC)."]}